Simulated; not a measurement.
{"formula": "AcRhTcO6", "space_group": "P312", "property": "effective masses", "method": {"name": "r²SCAN without spin–orbit coupling or phonons, as the bare bands' conductivity masses, averaged over each edge's carriers at 300 K", "program": "The DFT code and BoltzTraP2 26.3.1"}, "notes": ["A carrier's mass is the harmonic mean over directions.", "The distance to the next band is the least at one k-point, among the states within 0.1 eV of the edge.", "Spin–orbit coupling on its heavy atoms can change the masses markedly.", "The moments are held in their order, which a real crystal may have lost at 300 K. Another order, even of nearly the same energy, can halve or double a heavy mass.", "The remaining notes are on the crystal's structure and ground state.", "r²SCAN can choose the wrong magnetic order, or give one to a crystal that really has none."], "caution": "Some of these results are doubtful; see the notes after them.", "values": {"electron_mass_mₑ": 2.3, "electron_masses_by_direction_mₑ": {"in the ab plane": 1.6, "along c": 11}, "electron_density_of_states_mass_mₑ": 3.6, "effective_density_of_conduction_states_at_300_K_per_cm3": 1.7e+20, "distance_to_the_next_conduction_band_of_its_spin_eV": 0.0, "hole_mass_mₑ": 8.1, "hole_masses_by_direction_mₑ": {"in the ab plane": 6.0, "along c": 26}, "hole_density_of_states_mass_mₑ": 11, "effective_density_of_valence_states_at_300_K_per_cm3": 9.4e+20, "distance_to_the_next_valence_band_of_its_spin_eV": 0.08}, "structure": {"cell": {"a": 5.273, "c": 5.214}, "sites": [["Rh", "1a", 0, 0, 0], ["Ac", "1d", "1/3", "2/3", 0.5], ["Tc", "1e", "2/3", "1/3", 0], ["O", "6l", 0.3428, 0.0546, 0.7938]], "relaxed_in": "r²SCAN", "starting_structure": "a calculated one from the Alexandria database"}, "ground_state": {"method": "r²SCAN", "program": "dft", "energy_above_hull_meV_per_atom": 43, "magnetic_order": "antiferromagnetic"}, "notes_on_the_results": {"notes": ["Two bands of one spin meet at the conduction bottom, to within 5 meV.", "The gap of these bands, 0.35 eV, is well under HSE06's, 1.20, but HSE06 can overstate the gaps of such compounds, so either may be the nearer.", "The real crystal may be a metal, without these band edges.", "The magnetic cell is twice as large as the crystal's primitive cell. That folds the bands, so the next band can be the same one, brought from another wavevector.", "The remaining notes are on the crystal's structure and ground state.", "Without a U, the gap in r²SCAN of a compound with moments on an open d shell can be several times too narrow."], "on_the_method": {"known_error": "We have no test on magnets or on bands as narrow as its holes', whose masses depend strongly on the functional, and whose real carriers often hop as small polarons."}}, "run_times": {"this_property": ["r²SCAN single point with band energies, 6 runs (18 atoms, 196 k-points, spin-polarised): from 31 s (bands at 1 k-point) to 3.0 min (bands at 320 k-points) on 16 vCPUs (Intel Xeon), summing to 9.7 min.", "BoltzTraP2, band interpolation and Boltzmann transport (18 atoms, 12 bands, 219 irreducible k-points): 6 s on 4 vCPUs (Intel Xeon).", "Together these used 2.6 vCPU-hours."]}}